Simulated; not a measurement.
{"material": "A free film of rutile (P4₂/mnm) TiO2 with (100) faces, 10 layers of cations thick, at its crystal's own lattice, bare", "series": ["A free film of rutile (P4₂/mnm) TiO2 with (100) faces, at its crystal's own lattice, bare. What changes is the thickness.", "A free film of a compound in the phase rutile (P4₂/mnm) with (100) faces, 10 layers of cations thick, at its crystal's own lattice, bare. What changes is the compound."], "method": "Plane-wave PAW DFT in VASP 6.6.1, with static nuclei and a 600 eV cutoff, on a neutral periodic film of Ti10O20 with 14 Å of vacuum and a dipole correction. It was cut from the crystal's r²SCAN+rVV10 structure (indexed on a cell of 4.584, 4.584 and 2.951 Å at 90.0°, 90.0° and 90.0°), with a face of 2.951 × 4.584 Å at 90.0°. Energies are on a 3×2 k-mesh that is shifted off Γ. Levels are on a 4×4 one with Γ, which can miss a band's edge, and so are HSE06's energies, as differences from r²SCAN+rVV10's. One-shot HSE06 is HSE06's energy and levels on r²SCAN+rVV10's orbitals, without self-consistency. There is no vibrational energy, substrate or electrode. The learned potential PET-MAD, with an electrostatic term of ours, relaxed 101 arrangements of a face on 1 cut between the layers of cations, with the inside held, and then 10 whole films. With its steps, r²SCAN+rVV10 relaxed 1 structure. No larger cell was searched, and no other phase unless the film fell into it. Every atom was free, with no symmetry. The other functionals' values are single points on that structure and on its crystal's. By our own marks, a film keeps its phase if at most a twentieth of its middle layers' bonds break, as few are new, and as vectors they lie within 0.35 Å of the crystal's on average. A bond that moves by over 1.2 Å counts as broken.", "known_errors": ["r²SCAN+rVV10's bare surface energies, as means over Wulff shapes, against 17 measured on oxides, nearly all by calorimetry on powders: 28% off on average (our mark is 25%), and 7 are too large in size; the changes between them are 79% off (mark 50%), and 37 of 49 go the right way. This missed our marks. The measurements disagree too: monoclinic ZrO2 has 3.45 J/m² by its heat of solution (Radha et al., 2009), and 1.93 by that of adsorbing water (Drazin and Castro, 2015).", "r²SCAN+rVV10's shifts of the outer atoms, against 18 from diffraction on TiO2, Al2O3, MgO and ZnO: 64% off on average (our mark is 40%), and 12 are too large in size; 16 of 18 have the right sign. This missed our marks.", "The crystals' ionisation energies in HSE06, one-shot or self-consistent, against 9 from photoemission on oxides and GaN: 7% off on average (our mark is 10%), and 3 are too large in size; the changes between them are 71% off (mark 50%), and 24 of 27 go the right way. This missed our marks.", "A search with twice the effort, from another seed, found a lower form, by over 0.02 J/m², in 0 of 40 bare films that keep their phase. The largest gain was 0.00 J/m², or 0% of their mean surface energy.", "The records give the forms so found, but a film with no such start may have missed as much.", "In PBEsol, Quantum ESPRESSO's energies for each area differ from VASP's by 1.1% on average, in 82 of our bare films.", "On average over the 83 of our bare TiO2 films that had both, one-shot HSE06 differs from self-consistent HSE06 by 1.2% in the energy for each area, -0.04 eV (-0.4%) in the ionisation energy and +0.40 eV (+10.1%) in the gap.", "All these functionals put the anatase, brookite and α-PbO₂-type crystals under rutile, but calorimetry has the first two 27 and 7 meV per cation over it (Ranade et al., 2002), so comparisons of TiO2's phases are biased against rutile."], "thickness_at_the_crystal's_density_nm": 2.29, "r²SCAN+rVV10_phase": "Of the 30 bonds that its middle has as cut, it has broken 0, and it has made 0 new. As vectors they lie 0.06 Å from the crystal's. The coordination there is 6.0. So it keeps its phase.", "energies": {"about": "The film's energy over that of its crystal, for the area of its two faces, so it's their mean.", "surface_energy_J_per_m2": {"r²SCAN+rVV10": 1.17, "r²SCAN": 0.924, "PBEsol": 0.817, "LDA": 1.077, "one-shot HSE06": 0.756, "spread_as_percent_of_the_main_value": 35}, "the_compound's_usual_phase": "rutile (P4₂/mnm)", "the_film's_energy_over_that_phase's_crystal_meV_per_cation": {"r²SCAN+rVV10": 197.5, "r²SCAN": 156.1, "PBEsol": 138.0, "LDA": 181.9, "one-shot HSE06": 127.7}}, "r²SCAN+rVV10_stress": {"about": "The film's stress beyond its crystal's, as the mean of its two faces. It's positive where a face would shrink, and x is along the cell's first axis.", "surface_stress_N_per_m": {"xx": 1.65, "yy": -1.52, "xy": 0.06}}, "levels_eV": {"the_top's_vacuum_over_the_bottom's": {"r²SCAN+rVV10": -0.03, "r²SCAN": -0.03, "PBEsol": -0.03, "LDA": -0.03}, "about_the_edges": "Against the vacuum beside each face. The film's own edges are its last filled and first empty levels, wherever in the film they lie. The crystal's edges are those of the bulk, placed by the mean potential at the middle layers' cations, so they leave out surface states and confinement.", "the_film's_own_edges": {"r²SCAN+rVV10": {"top": {"ionisation_energy": 7.79, "electron_affinity": 5.43}, "bottom": {"ionisation_energy": 7.81, "electron_affinity": 5.46}, "gap": 2.35}, "one-shot HSE06": {"top": {"ionisation_energy": 8.47, "electron_affinity": 4.51}, "bottom": {"ionisation_energy": 8.5, "electron_affinity": 4.54}, "gap": 3.96}}, "the_crystal's_edges": {"r²SCAN+rVV10": {"top": {"ionisation_energy": 7.72, "electron_affinity": 5.52}, "bottom": {"ionisation_energy": 7.75, "electron_affinity": 5.54}, "gap": 2.2}, "one-shot HSE06": {"top": {"ionisation_energy": 8.4, "electron_affinity": 4.59}, "bottom": {"ionisation_energy": 8.43, "electron_affinity": 4.62}, "gap": 3.81}}}, "r²SCAN+rVV10_structure": {"about": "Coordinations are Hoppe's effective ones, with their weighted bond lengths. An anion's charge is Bader's, with its hydrogens'. A face's anions are those down to 1.2 Å under its outer layer of cations.", "space_group_within_0.05_A": "Pmn2_1", "its_cut_leaves_two_like_faces": true, "the_crystal": {"coordination": 6.0, "bond_A": 1.954, "bader_charge_e": 2.37, "anions": ["4 O on 3 cations at 1.95 Å, -1.18 e"]}, "layers_of_cations_from_the_top": {"coordination": [4.5, 5.7, 5.9, 5.9, 6.0, 6.0, 5.9, 5.9, 5.7, 4.5], "bond_A": [1.883, 1.938, 1.951, 1.952, 1.953, 1.953, 1.952, 1.951, 1.939, 1.883], "bader_charge_e": [2.28, 2.35, 2.36, 2.36, 2.36, 2.36, 2.36, 2.36, 2.35, 2.28]}, "spacings_between_them_A": [2.239, 2.333, 2.275, 2.308, 2.28, 2.308, 2.275, 2.333, 2.24], "their_changes_from_the_crystal's_percent": [-2.3, 1.8, -0.7, 0.7, -0.5, 0.7, -0.8, 1.8, -2.3], "each_face's_anions_and_any_foreign_ones_inside": {"top": ["1 O on 2 cations at 1.84 Å, -1.06 e", "1 O on 3 cations at 1.99 Å, -1.20 e"], "bottom": ["1 O on 2 cations at 1.84 Å, -1.06 e", "1 O on 3 cations at 1.99 Å, -1.20 e"]}, "cell_A": [[2.951, 0.0, 0.0], [0.0, 4.584, 0.0], [0.0, 0.0, 36.5]], "fractional_positions": {"O": "0.0016 0.3734 0.8087; 0.0018 0.7437 0.7605; 0.5016 0.2231 0.7441; 0.5017 0.8163 0.6962; 0.0016 0.3184 0.6815; 0.0020 0.7107 0.6327; 0.5017 0.2087 0.6187; 0.5014 0.8149 0.5698; 0.0014 0.3149 0.5559; 0.0015 0.7064 0.5069; 0.5014 0.2063 0.4931; 0.5012 0.8148 0.4441; 0.0012 0.3151 0.4303; 0.0013 0.7088 0.3813; 0.5012 0.2107 0.3673; 0.5011 0.8185 0.3186; 0.0010 0.3165 0.3038; 0.0009 0.7233 0.2559; 0.5011 0.2438 0.2395; 0.5009 0.8735 0.1913", "Ti": "0.5015 0.4831 0.7821; 0.0015 0.9935 0.7207; 0.4995 0.4979 0.6568; 0.9991 0.0002 0.5945; 0.4992 0.5011 0.5312; 0.9999 0.0010 0.4688; 0.5006 0.5002 0.4056; 0.0007 0.9978 0.3432; 0.5011 0.4936 0.2793; 0.0008 0.9832 0.2179"}}, "run_times": ["a crystal's r²SCAN+rVV10 relaxation in VASP, with steps from PET-MAD (6 atoms): 218 s on 8 vCPUs (AMD EPYC).", "a search of the faces with the learned potential PET-MAD, 2 runs (30 atoms): 171 to 227 s each on 16 vCPUs (AMD EPYC, Intel Xeon).", "a film's r²SCAN+rVV10 relaxation in VASP, with steps from PET-MAD (30 atoms): 1,558 s on 16 vCPUs (Intel Xeon).", "a film's single points in VASP, in r²SCAN+rVV10, r²SCAN, PBEsol and the LDA, with Bader's charges by critic2 (30 atoms): 604 s on 16 vCPUs (AMD EPYC).", "a film's one-shot HSE06 single point in VASP, after one in r²SCAN+rVV10 (30 atoms): 701 s on 16 vCPUs (Intel Xeon).", "a crystal's single points in VASP, in r²SCAN+rVV10, r²SCAN, PBEsol and the LDA, with Bader's charges by critic2, 2 runs (6 atoms): 78 to 170 s each on 8 vCPUs (AMD EPYC, Intel Xeon).", "a crystal's one-shot HSE06 single point in VASP, after one in r²SCAN+rVV10, 2 runs (6 atoms): 182 to 351 s each on 8 vCPUs (AMD EPYC)."]}